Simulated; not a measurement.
{"formula": "Sr2WO5", "space_group": "Cmcm", "property": "orbital make-up of the electronic states", "method": {"name": "r²SCAN, with Löwdin's projections of the states", "program": "our DFT code", "known_error": "In our tests on 61 crystals, our DFT code and VASP agreed within 0.05 eV on a centre and 1 point on a share nine times in ten, but another choice of orbitals often changes a share by 10 to 60% of itself, and typically moves a centre by 0.1 eV, or by 0.3 for an early metal's d and 0.7 for a metal's p."}, "notes": ["Our DFT code projects the states on free atoms' orbitals, made orthogonal by Löwdin's method, and our own script averages over energy, so counts and shares are approximate.", "A shell's centre is the mean energy of the middle 80% of its filled states, over all its element's atoms, and its marks are the means around their 10% and 90% points. Its count includes its share of the bonds, so a formally empty shell has one too.", "What a shell has below the lowest energy that is counted, as in the 2s bands of N, O and F, is left out, so its count can be short.", "Energies are from the valence-band top, and states are counted down to −12 eV. A shell may have gaps between its marks, so its centre is a mean and needn't be a level. Weight in a distant band can pull a mark far out, and the centre too.", "The shares of the highest filled and the lowest empty state are means over any states that are degenerate with them. Those within 0.3 eV can differ, since a flatter band nearby can outweigh that state.", "The rest of the states lies in shells that aren't named, such as most elements' outer s, or in no orbital, as between the atoms. Most metals' empty p shells aren't projected on, so their neighbours' counts and shares take in part of that weight.", "The empty d shell of Sr is projected on for the shares, and not for the counts.", "The d shell of Sr is wide enough to take in part of the neighbours' states, so its weight in the filled states can be too high.", "These states are calculated without spin–orbit coupling, which would split W 5d.", "The remaining notes are on the crystal's structure and ground state.", "In a wide-gap oxide of Ti, V, Nb, Ta, Mo or W, the gap in r²SCAN is typically 0 to 15% below the measured edge of absorption, by our tests."], "caution": "The crystal's structure or ground state is in some doubt; see the notes after the results.", "structure": {"cell": {"a": 3.971, "b": 12.324, "c": 10.93}, "sites": [["Sr", "8f", 0, 0.1408, 0.0697], ["W", "4c", 0, 0.8449, 0.25], ["O", "4c", 0, 0.3286, 0.25], ["O", "8f", 0, 0.0497, 0.6292], ["O", "8f", 0, 0.2647, 0.6194]], "relaxed_in": "r²SCAN", "starting_structure": "a calculated one from the Alexandria database"}, "values": {"filled_shells": {"W 5d": {"electrons_per_atom": 3.0, "centre_eV": -3.83, "lower_mark_eV": -4.8, "upper_mark_eV": -2.8}, "O 2p": {"electrons_per_atom": 5.0, "centre_eV": -1.84, "lower_mark_eV": -4.1, "upper_mark_eV": -0.3}}, "shares_within_0.3_eV_of_the_valence_band_top_percent": {"O 2p": 96, "Sr 4d": 2, "the rest": 2}, "shares_within_0.3_eV_of_the_conduction_band_bottom_percent": {"W 5d": 65, "O 2p": 26, "Sr 4d": 6, "the rest": 3}, "shares_of_the_highest_filled_state_percent": {"O 2p": 96, "Sr 4d": 2, "the rest": 1}, "shares_of_the_lowest_empty_state_percent": {"W 5d": 67, "O 2p": 25, "Sr 4d": 7, "the rest": 1}}, "ground_state": {"method": "r²SCAN", "program": "our DFT code", "energy_above_hull_meV_per_atom": 161, "magnetic_order": "none"}, "notes_on_the_results": {"notes": ["The remaining notes are on the crystal's structure and ground state.", "The crystal lies 161 meV per atom above another structure of this formula, one from our own calculations in space group C2/m.", "Another structure of this formula, one from the Materials Project in space group Pnma, lies 148 meV per atom below the crystal."]}, "run_times": {"this_property": ["Our DFT code, r²SCAN single point with density of states, 2 runs (16 atoms, 147 k-points, 1,125-point k-mesh for the density of states): 28 to 30 s each on 16 vCPUs (AMD EPYC).", "Of these, the runs added for the analysis of the shells (methods run: r²SCAN) used 7.5 vCPU-minutes.", "Of these, the runs added for the analysis of the band edges (methods run: r²SCAN) used 8.0 vCPU-minutes.", "A calculation may also rest on runs that weren't added for it."]}}